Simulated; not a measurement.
{"formula": "V6Rh5Pt", "space_group": "Immm", "property": "electric field gradients and quadrupole couplings", "method": {"name": "r²SCAN", "program": "dft", "known_error": "These runs use the DFT code's usual PAW data, as the ground state did."}, "notes": ["The gradients are for atoms at rest. Vzz is the tensor's principal value of largest size. A coupling is the size of eQVzz/h, for the isotope's tabulated quadrupole moment Q (Stone, IAEA, INDC(NDS)-0833, 2021). A site's number counts its element's sites in the structure's order.", "Spin–orbit coupling is left out, which can move the gradients at and beside Pt. In our tests it moved some heavy elements' by next to nothing, and Bi's in Bi₂Se₃ by over half.", "We haven't compared a gradient at Pt with measurement, so the known error doesn't cover it.", "The gradients are those of the magnetic state, whose order, uneven filling of the orbitals or slight distortion can give a site a gradient or an asymmetry that the structure's symmetry forbids. Where it makes a site's atoms differ, the largest is given. An NQR line leaves out the hyperfine field of that order, which would split it.", "The remaining notes are on the crystal's structure and ground state.", "r²SCAN can give a metal moments that are too large, or that the real one lacks, and can choose the wrong order."], "caution": "The crystal's structure or ground state is in some doubt; see the notes after the results.", "structure": {"cell": {"a": 3.854, "b": 7.316, "c": 11.624}, "sites": [["V", "4g", 0, 0.2442, 0], ["V", "8l", 0, 0.2525, 0.3308], ["Rh", "2b", 0, 0.5, 0.5], ["Rh", "4i", 0, 0, 0.1673], ["Rh", "4j", 0.5, 0, 0.3338], ["Pt", "2c", 0.5, 0.5, 0]], "relaxed_in": "r²SCAN", "starting_structure": "a calculated one from the Alexandria database"}, "values": {"sites": {"V1": {"Vzz_1e21_V_per_m2": -1.93, "asymmetry": 0.74, "isotope": "51V", "quadrupole_coupling_size_MHz": 2.43, "highest_NQR_line_MHz": 0.49}, "V2": {"Vzz_1e21_V_per_m2": 1.17, "asymmetry": 0.61, "isotope": "51V", "quadrupole_coupling_size_MHz": 1.47, "highest_NQR_line_MHz": 0.303}, "Rh1": {"Vzz_1e21_V_per_m2": 5.14, "asymmetry": 0.06}, "Rh2": {"Vzz_1e21_V_per_m2": 4.45, "asymmetry": 0.16}, "Rh3": {"Vzz_1e21_V_per_m2": 3.6, "asymmetry": 0.22}, "Pt": {"Vzz_1e21_V_per_m2": 6.63, "asymmetry": 0.17, "Vzz_axis": "along b"}}}, "ground_state": {"method": "r²SCAN", "program": "dft", "energy_above_hull_meV_per_atom": 25, "magnetic_order": "antiferromagnetic", "kind_of_order_is_decided_in_this_method": false}, "notes_on_the_results": {"notes": ["By Löwdin's projections in the DFT code, Pt's d orbitals hold 8.87 electrons, and dxy + dx²−y² − (dxz + dyz)/2 − dz² is 0.00, with z along the axis of Vzz. These counts move charge from anions to cations, so they compare only between sites with like neighbours, and to about 0.03 electron. A positive imbalance makes Vzz more positive, but uneven p orbitals, which aren't counted, often outweigh it.", "The gradient at Pt is what is left of large parts that cancel.", "At V1, V2, Rh1, Rh2 and Rh3, a coarser mesh of k-points may change the gradient by up to a quarter, or by 0.04 × 10²¹ V/m² where it is small.", "The remaining notes are on the crystal's structure and ground state.", "The magnetic order is undecided, since the lowest states are too close to rank with confidence."]}, "run_times": {"this_property": ["r²SCAN single point with electric field gradients (24 atoms, 567 k-points, spin-polarised): 7.8 min on 16 vCPUs (Intel Xeon).", "r²SCAN single point with electric field gradients on a coarser k-mesh as a check (24 atoms, 288 k-points, spin-polarised): 3.0 min on 16 vCPUs (Intel Xeon).", "r²SCAN single point (24 atoms, 320 k-points, spin-polarised): 3.0 min on 16 vCPUs (AMD EPYC).", "Together these used 3.7 vCPU-hours."]}}